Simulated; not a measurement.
{"formula": "CoNi2Ir", "space_group": "Pmm2", "property": "magnetocrystalline anisotropy and orbital moments", "method": {"name": "r²SCAN with spin–orbit coupling, in the projected form, by second variation, summed by tetrahedra", "program": "dft", "known_error": "On 20 ferromagnetic metals in our tests, given their measured structures and orders, it had the measured easy direction for 16 and the anisotropy constant within a factor of two for 10, but another order can reverse its sign. r²SCAN has no unique form for spins that can tilt. On 60 random magnets with small cells, in the DFT code but with smearing, older PAW data and coarser k-meshes, the spin–orbit part in its multicollinear form, which we trust less, differed from the projected form's by a median of 21%, and had the other sign for 6. In the projected form, second variation came within 10% of self-consistent runs for 56 of the 58 of those that had both."}, "notes": ["The anisotropy field is 2K/M, the magnetic hardness is √(K/μ₀M²), and the bound on the energy product is for a coercivity as large as that field.", "With so heavy an element, second variation can be a third off a self-consistent result.", "The anisotropy is for 0 K, and includes the dipolar energy. We haven't tested the orbital moments against measurements.", "An element's sites are numbered as they come in the structure.", "The remaining notes are on the crystal's structure and ground state.", "r²SCAN puts the magnetic metals Cr, Fe and Co too low in energy beside many of their compounds, so one that has been made can seem unstable, most of all where that element is among its competing phases.", "The magnetic orders were compared without spin–orbit coupling, which is strong on Ir, and can change which is lowest.", "r²SCAN can give a metal moments that are too large, or that the real one lacks, and can choose the wrong order."], "values": {"anisotropy_constant_MJ_per_m3": 2.74, "anisotropy_energy_meV_per_magnetic_atom": 0.27, "easy_axis": "b", "hard_axis": "a", "direction_is_clear_of_the_k_point_error": true, "anisotropy_field_T": 6.3, "magnetic_hardness_parameter": 1.71, "bound_on_the_energy_product_kJ_per_m3": 235, "spin_magnetisation_T": 1.09, "orbital_moments_μB": {"spins along b": {"Co": 0.085, "Ni1": 0.05, "Ni2": 0.031, "Ir": 0.112}, "spins along c": {"Co": 0.096, "Ni1": 0.028, "Ni2": 0.057, "Ir": 0.137}}}, "structure": {"cell": {"a": 2.586, "b": 4.123, "c": 4.417}, "sites": [["Co", "1a", 0, 0, 0], ["Ni", "1c", 0.5, 0, 0.486], ["Ni", "1d", 0.5, 0.5, 0.1698], ["Ir", "1b", 0, 0.5, 0.6684]], "relaxed_in": "r²SCAN", "starting_structure": "a calculated one from the Alexandria database"}, "ground_state": {"method": "r²SCAN", "program": "dft", "energy_above_hull_meV_per_atom": 40, "magnetic_order": "ferromagnetic"}, "notes_on_the_results": {"notes": ["Spin–orbit coupling is added to the collinear state by second variation. In r²SCAN the spin moments within atomic spheres are Co 2.16, Ni1 0.91, Ni2 0.75, Ir 0.81 μB. The magnetic atoms are taken to be those of Co, Ni1 and Ni2.", "The easiest direction is b. Spins along c cost 0.268 meV per magnetic atom more, and along a, the hardest, 2.345. The barrier between the first two is K = 2.74 MJ/m³, to within about 0.39 from the k-points and how they are summed.", "In meV per magnetic atom, the energy along c less that along b is made of +0.191 from spin–orbit coupling in second variation with smearing, +0.077 from removing the smearing and −0.001 from the dipolar fields between the atoms (without a sample's shape). Half the change in each element's spin–orbit energy is Co −0.169, Ni +0.022, Ir +0.227. That splits what two elements cause together equally between them, and would add up to the first part if second order were exact. Here the shares add up to +0.079, which is far from it, so they are at best a rough guide to which element causes the anisotropy.", "Orbital moments are means over a site's atoms, projected on orthogonalised (Löwdin) atomic orbitals, in second variation, and positive where parallel to the atom's spin.", "The dipolar part is summed over the spin density of the run without spin–orbit coupling. It leaves out each atom's field on itself, taking an atom to be all the points that lie nearest to it.", "In its projected form, r²SCAN sees the spin density only along the direction that is being tested, so a tilt of the spins away from that direction has no exchange field.", "By the DFT code's own check, the state without spin–orbit coupling may be unstable. No lower one was sought, and it could have another anisotropy.", "The finest k-mesh has 23,328 points. The directions' energies are summed on it by tetrahedra, which have no smearing but converge more slowly with the k-mesh. The density, the spin and orbital moments and the elements' shares have a Gaussian smearing of 0.1 eV. The PAW data and the cutoff, of 627 eV, are the defaults of the DFT code."]}, "run_times": {"this_property": ["r²SCAN single point (4 atoms, 864 k-points, spin-polarised): 23 s on 4 vCPUs (Intel Xeon).", "NumPy and SciPy, dipolar sum over the spin density: 1 s on 4 vCPUs (Intel Xeon).", "r²SCAN single point with force-theorem magnetic anisotropy, continued from the converged state, 2 runs (4 atoms, 864 k-points, spin-polarised): 2.8 min (6,912-point k-mesh for the non-self-consistent bands) and 6.8 min (23,328-point k-mesh for the non-self-consistent bands) on 4 vCPUs (Intel Xeon).", "Together these used 40 vCPU-minutes."]}}